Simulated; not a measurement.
{"formula": "CaAu11Al", "space_group": "C2/m", "property": "plasma frequency and Fermi velocity", "method": {"name": "r²SCAN", "program": "The DFT code and BoltzTraP2 26.3.1", "known_error": "In our tests on 28 metals, its plasma frequencies missed the measured ones by 13% in the median and were mostly too high, most of all in the magnets Fe and FeSn, at 1.7 and 2.6 times the measured."}, "notes": ["BoltzTraP2 interpolated the bands from 5654 irreducible k-points. The sums over the Fermi surface are at 300 K, without spin–orbit coupling. The plasma frequency is Drude's, unscreened. All electrons are taken to have one mean free path λ, which isn't calculated. Correlations that make electrons heavier are left out."], "values": {"plasma_frequency_eV": 5.09, "rms_fermi_velocity_1e5_m_per_s": 8.33, "resistivity_times_mean_free_path_1e-16_ohm_m2": 16.7, "lowest_plasma_frequency_eV": 4.33, "highest_plasma_frequency_eV": 5.7, "resistivity_times_mean_free_path_along_best_axis_1e-16_ohm_m2": 13.6, "resistivity_times_mean_free_path_along_worst_axis_1e-16_ohm_m2": 21.8}, "structure": {"cell": {"a": 5.524, "b": 13.277, "c": 7.076, "beta": 110.07}, "sites": [["Ca", "2a", 0, 0, 0], ["Au", "2c", 0, 0, 0.5], ["Au", "4e", 0.25, 0.25, 0], ["Au", "8j", 0.0842, 0.3949, 0.22], ["Au", "8j", 0.1685, 0.1699, 0.3496], ["Al", "2d", 0, 0.5, 0.5]], "relaxed_in": "r²SCAN", "starting_structure": "a calculated one from the Alexandria database"}, "ground_state": {"method": "r²SCAN", "program": "dft", "energy_above_hull_meV_per_atom": 15, "magnetic_order": "none"}, "notes_on_the_results": {"notes": ["The plasma frequency is 5.70 eV at 4° from [10−1], 5.14 along b and 4.33 at 19° from [101], with a root mean square of 5.09. On their own k-mesh, these sums have 0.27 states per eV and atom at the Fermi level.", "The resistivity times λ is 13.6 × 10⁻¹⁶ Ω m² at 2° from [10−1], 16.7 along b and 21.8 at 13° from [101], with a harmonic mean of 16.7."]}, "run_times": {"this_property": ["r²SCAN single point with band energies, 17 runs (13 atoms, 240 k-points): from 24 s (bands at 808 k-points) to 79 s (bands at 320 k-points) on 16 vCPUs, summing to 15 min.", "BoltzTraP2, band interpolation and Boltzmann transport, 4 runs (13 atoms, 5 bands): from 7 s (114 irreducible k-points) to 17 s (1,958 irreducible k-points) on 4 vCPUs (Intel Xeon), summing to 42 s.", "BoltzTraP2, band interpolation and Boltzmann transport (13 atoms, 5 bands, 5,654 irreducible k-points): 59 s on 32 vCPUs (AMD EPYC).", "Together these used 4.7 vCPU-hours."]}}